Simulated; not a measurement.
{"subject": "A step of wet etching: the Si–Si bond of Si(SiH₃)₂(OH)–SiH₃, attacked in water by F⁻, with 1 further water molecule", "context": "The cluster is a free molecule that stands for one site of silicon, with no lattice to hold it. The etchant is met in ammonium fluoride and buffered HF. Clusters and etchants are crossed systematically, so this needn't be a workable etch, and one step's rate isn't a film's etch rate.", "cluster_smiles": "O[Si:1]([SiH3])([SiH3])[SiH3:2]", "etchant_smiles": "[F-:3]", "numbered_atoms": "1 is the centre, 2 leaves it, and 3 or an atom like it attacks. Protons on N, O, S and halogens are free to move, so the names are of the starting forms.", "total_charge": -1, "method": {"search": "A learned potential (OrbMol-v2), with a correction for the solvent that we fitted to DFT, searched at random for the complexes, intermediates and saddles, with protons passing directly or by way of the other molecules. It kept only paths on which the named etchant breaks the named bond, though a water may bind the centre too, and which leave the cluster's other bonds whole. So an attack by another of the molecules, on another bond or on a capping group may be faster. Most of that search ran on a quicker network that we taught to copy the potential, which then refined the lowest. All structures are closed shells, so no path by way of radicals, or of the solid's own electrons and holes, was searched.", "structures_and_vibrations": "B3LYP-D4 in PySCF, in a C-PCM continuum of water with SMD's radii (but at least 2 Å for metals), then converged the lowest candidates, followed each saddle downhill to both its ends by relaxations in short steps, and gave the vibrations, by differences of its forces. Its basis is def2-SVP on H to F, and def2-TZVP on heavier atoms without the main groups' f functions, with diffuse functions on N, chalcogens and halogens. Every structure, vibration and energy here is from DFT or beyond. ", "energies": "Final energies are single points by PySCF, in the def2-TZVPD basis with density fitting, in SMD's continuum of water at 25 °C, with SMD18's radii for Br and I and at least 2 Å for each metal. Elements past Kr have def2's scalar-relativistic core potentials, and there is no other relativity, no spin–orbit coupling and no counterpoise correction. The second continuum is C-PCM, with 1.2 times the van der Waals radii (1.32 Å for H, and at least 2.4 Å for metals) and no surface tensions. The values in a vacuum are on the same structures. There most ions with two or more negative charges don't bind their last electrons, which only the basis holds in. CCSD(T) is a composite estimate of its basis limit in a vacuum, with ωB97M-V's solvation energy added: Hartree–Fock in quadruple zeta, MP2's correlation extrapolated from triple and quadruple zeta (both by PySCF), and Psi4's DLPNO-CCSD(T) less its local MP2 in triple zeta, with its normal cut-offs, but for a tight one on pairs and looser ones on triples. The bases are jun-cc-pV(n+d)Z for H, B to F and Al to Cl, cc-pwCVnZ for the d block, and aug-cc-pwCVnZ less its highest diffuse shell for the heavier p block, with core potentials from Cu on. The d block's outer cores and the heavier p block's d shells are correlated, and other cores are frozen. On 14 small reactions of ours, the local approximation was 0.014 eV (0.6% of their mean size) from canonical CCSD(T) on average, and at most 0.04 eV (3%), and bound every complex a little too weakly.", "charges_and_bond_orders": "Charges, Wiberg's bond orders (both in intrinsic atomic orbitals) and frontier levels are ωB97M-V's in SMD. Atoms are numbered by their lines in that point's own structure, and angles are in degrees.", "free_energies": "A free energy adds to each method's energy the zero-point and thermal terms of a rigid rotor and harmonic oscillator, with Grimme's free-rotor entropy for soft modes, at 1 mol/L. Each state is the lowest arrangement that was found for it, with no symmetry number or entropy of conformers, so values are for one bond. Changes of conformer and of hydrogen bonds, the moves of protons away from an intermediate's centre or within the reactants' and products' complexes, and a metal's uptake of water are all taken to be fast.", "barriers_and_rates": "The barrier is the largest rise in free energy along the path, from the separate reactants, their complex, or any intermediate that is reached before that rise's top. B3LYP-D4, with estimated thermal terms, judges which minima off the path are so reached. But where such a minimum seemed deep enough to raise the barrier, and its way in lay within about 30 kJ/mol of that top, ωB97M-V at 25 °C settles it for all methods. Every method's barrier is along the path that is lowest by ωB97M-V, which needn't be its own lowest. Rates are Eyring's, with no tunnelling or recrossing. The continuum is that of pure water at 25 °C at every temperature, which is a rough stand-in for a hot or concentrated bath, and its own entropy is counted in the energy. Bringing molecules together costs a gas's entropy here, so a barrier from the separate reactants probably grows too fast with temperature, by roughly 15 kJ/mol in 100 K, and these rates give no reliable activation energy."}, "known_errors": "These calculations missed their check against measurements, in every method. On 31 measured rates of molecules in water, ωB97M-V's barriers are 13 kJ/mol (17%) off on average, which is over a hundredfold in rate. It orders 49 of 53 clearly different pairs of molecules' rates rightly, but its differences are about as far off as the measured ones are large. Against 19 etch rates of Si, Ge and their compounds, each taken as one site's barrier, it's 27 kJ/mol (30%) off, and orders only 16 of 21 clear pairs rightly, so it doesn't predict selectivities. Its 22 activation energies are 30 kJ/mol (51%) too low on average. No molecule tested an oxidation, fluoride's attack on Si, or any bond of Si or Ge but Si–O, and nothing tested HfO₂, ZrO₂, a low-k film or any III–V compound but AlN. For Si–Si and Si–H bonds, ωB97M-V's barriers are 4 kJ/mol (5%) off on average against five etch rates of silicon, in baths with no oxidant. The continuum alone hydrates a small ion too weakly, so with few waters the separate reactants lie too high, by tens of kJ/mol where there are none, and the levels above them are too low. The barrier can still be much higher, with so little water to carry a proton or hydrate the group that leaves. In our own tests, three new searches in place of the one, with an earlier and less thorough way of following them up, moved 102 barriers by 4 kJ/mol (6%) on average, 13 of them by over 10, and by at most 26. Converging and vibrating the structures again in a triple-zeta basis on every atom moved 21 smaller cases' barriers by 1.2 kJ/mol (1.4%) on average, and by at most 4. The forces leave out the grid's response. Adding it, on a finer grid, moved 34 structures' free energies by 0.3 kJ/mol on average (0.4% of a typical barrier), and by at most 3.", "separate_reactants": {"about": "The zero of every level is the cluster alone at 1 mol/L, and the etchant together with its waters at 1 mol/L, each in the continuum.", "cluster": {"centre": "Si2", "centre's_charge": 0.52, "centre's_neighbours": [{"atoms": "Si2–Si5", "group": "SiH₃, which leaves", "length_ang": 2.355, "bond_order": 0.95, "charge": 0.36}, {"atoms": "Si2–O1", "group": "OH", "length_ang": 1.682, "bond_order": 0.74, "charge": -0.9, "hydrogen_bonds_accepted": 0, "angle_from_the_leaving_atom": 111}, {"atoms": "Si2–Si3", "group": "SiH₃", "length_ang": 2.348, "bond_order": 0.97, "charge": 0.39, "angle_from_the_leaving_atom": 110}, {"atoms": "Si2–Si4", "group": "SiH₃", "length_ang": 2.355, "bond_order": 0.95, "charge": 0.36, "angle_from_the_leaving_atom": 109}], "highest_filled_eV": -9.275, "lowest_empty_eV": 0.667}, "etchant_with_its_waters": {"molecules": "F⁻ + H₂O", "highest_filled_eV": -10.599}}, "mechanism": "associative: the centre takes a new group, and the bond breaks afterwards", "lowest_path_found": [{"point": "the reactants' complex", "molecules": "Si₄H₁₀O + F⁻ + H₂O", "free_energy_at_25_C_kJ_per_mol": {"ωB97M-V": -11.2, "PBE0-D3(BJ)": -15.0, "r²SCAN-D4": -18.9, "LC-ωPBE-D3(BJ)": -8.8, "CCSD(T)": -11.9, "ωB97M-V in C-PCM": -10.0}, "energy_without_thermal_terms_by_ωB97M-V_kJ_per_mol": -52.4, "centre": "Si2", "centre's_charge": 0.54, "centre's_neighbours": [{"atoms": "Si2–Si5", "group": "SiH₃, which leaves", "length_ang": 2.358, "bond_order": 0.94, "charge": 0.34}, {"atoms": "Si2–O1", "group": "OH", "length_ang": 1.653, "bond_order": 0.79, "charge": -0.96, "hydrogen_bonds_accepted": 0, "angle_from_the_leaving_atom": 113}, {"atoms": "Si2–Si3", "group": "SiH₃", "length_ang": 2.357, "bond_order": 0.94, "charge": 0.34, "angle_from_the_leaving_atom": 108}, {"atoms": "Si2–Si4", "group": "SiH₃", "length_ang": 2.35, "bond_order": 0.97, "charge": 0.37, "angle_from_the_leaving_atom": 108}], "imaginary_modes_counted_as_real_per_cm": ["11i"]}, {"point": "saddle 1", "what": "Between the two ends of its descents, Si2–F6 forms.", "unstable_mode_per_cm": "103i", "that_mode_mostly_changes": ["Si2–F6"], "free_energy_at_25_C_kJ_per_mol": {"ωB97M-V": 1.3, "PBE0-D3(BJ)": 10.3, "r²SCAN-D4": 1.7, "LC-ωPBE-D3(BJ)": 13.0, "CCSD(T)": 7.8, "ωB97M-V in C-PCM": 2.2}, "energy_without_thermal_terms_by_ωB97M-V_kJ_per_mol": -44.9, "centre": "Si2", "centre's_charge": 0.67, "centre's_neighbours": [{"atoms": "Si2–Si5", "group": "SiH₃, which leaves", "length_ang": 2.349, "bond_order": 0.93, "charge": 0.34}, {"atoms": "Si2–O1", "group": "OH", "length_ang": 1.694, "bond_order": 0.71, "charge": -0.91, "hydrogen_bonds_accepted": 0, "angle_from_the_leaving_atom": 119}, {"atoms": "Si2–Si3", "group": "SiH₃", "length_ang": 2.392, "bond_order": 0.88, "charge": 0.25, "angle_from_the_leaving_atom": 101}, {"atoms": "Si2–Si4", "group": "SiH₃", "length_ang": 2.35, "bond_order": 0.93, "charge": 0.34, "angle_from_the_leaving_atom": 115}, {"atoms": "Si2–F6", "group": "F", "length_ang": 2.119, "bond_order": 0.2, "charge": -0.7, "hydrogen_bonds_accepted": 1, "angle_from_the_leaving_atom": 81}]}, {"point": "intermediate 1", "what": "an adduct", "molecules": "Si₄H₁₀OF⁻ + H₂O", "free_energy_at_25_C_kJ_per_mol": {"ωB97M-V": -4.4, "PBE0-D3(BJ)": 7.6, "r²SCAN-D4": -1.2, "LC-ωPBE-D3(BJ)": 5.9, "CCSD(T)": 3.7, "ωB97M-V in C-PCM": -2.6}, "energy_without_thermal_terms_by_ωB97M-V_kJ_per_mol": -49.6, "centre": "Si2", "centre's_charge": 0.55, "centre's_neighbours": [{"atoms": "Si2–Si5", "group": "SiH₃, which leaves", "length_ang": 2.341, "bond_order": 0.95, "charge": 0.37}, {"atoms": "Si2–O1", "group": "OH", "length_ang": 1.726, "bond_order": 0.64, "charge": -0.94, "hydrogen_bonds_accepted": 0, "angle_from_the_leaving_atom": 107}, {"atoms": "Si2–Si3", "group": "SiH₃", "length_ang": 2.34, "bond_order": 0.95, "charge": 0.37, "angle_from_the_leaving_atom": 112}, {"atoms": "Si2–Si4", "group": "SiH₃", "length_ang": 2.333, "bond_order": 0.97, "charge": 0.4, "angle_from_the_leaving_atom": 114}, {"atoms": "Si2–F6", "group": "F", "length_ang": 2.323, "bond_order": 0.14, "charge": -0.71, "hydrogen_bonds_accepted": 1, "angle_from_the_leaving_atom": 75}]}, {"point": "saddle 2", "what": "Between the two ends of its descents, Si2–Si5 breaks.", "unstable_mode_per_cm": "115i", "that_mode_mostly_changes": ["Si2–Si5"], "free_energy_at_25_C_kJ_per_mol": {"ωB97M-V": 19.1, "PBE0-D3(BJ)": 27.2, "r²SCAN-D4": 20.3, "LC-ωPBE-D3(BJ)": 43.4, "CCSD(T)": 27.8, "ωB97M-V in C-PCM": 15.2}, "energy_without_thermal_terms_by_ωB97M-V_kJ_per_mol": -27.9, "centre": "Si2", "centre's_charge": 1.06, "centre's_neighbours": [{"atoms": "Si2–Si5", "group": "SiH₃, which leaves", "length_ang": 3.253, "bond_order": 0.23, "charge": -0.24}, {"atoms": "Si2–O1", "group": "OH", "length_ang": 1.658, "bond_order": 0.76, "charge": -0.92, "hydrogen_bonds_accepted": 0, "angle_from_the_leaving_atom": 93}, {"atoms": "Si2–Si3", "group": "SiH₃", "length_ang": 2.349, "bond_order": 0.93, "charge": 0.32, "angle_from_the_leaving_atom": 74}, {"atoms": "Si2–Si4", "group": "SiH₃", "length_ang": 2.341, "bond_order": 0.94, "charge": 0.31, "angle_from_the_leaving_atom": 73}, {"atoms": "Si2–F6", "group": "F", "length_ang": 1.678, "bond_order": 0.52, "charge": -0.63, "hydrogen_bonds_accepted": 0, "angle_from_the_leaving_atom": 169}]}, {"point": "intermediate 2", "what": "an intermediate with the bond broken and a new group on the centre", "molecules": "Si₃H₇OF + SiH₃⁻ + H₂O", "free_energy_at_25_C_kJ_per_mol": {"ωB97M-V": 11.0, "PBE0-D3(BJ)": 20.1, "r²SCAN-D4": 8.9, "LC-ωPBE-D3(BJ)": 36.1, "CCSD(T)": 14.7, "ωB97M-V in C-PCM": 6.2}, "energy_without_thermal_terms_by_ωB97M-V_kJ_per_mol": -21.1, "centre": "Si2", "centre's_charge": 1.1, "centre's_neighbours": [{"atoms": "Si2–Si5", "group": "SiH₃, which leaves", "length_ang": 4.056, "bond_order": 0, "charge": -0.21}, {"atoms": "Si2–O1", "group": "OH", "length_ang": 1.638, "bond_order": 0.82, "charge": -0.91, "hydrogen_bonds_accepted": 1, "angle_from_the_leaving_atom": 47}, {"atoms": "Si2–Si3", "group": "SiH₃", "length_ang": 2.352, "bond_order": 0.94, "charge": 0.34, "angle_from_the_leaving_atom": 146}, {"atoms": "Si2–Si4", "group": "SiH₃", "length_ang": 2.359, "bond_order": 0.93, "charge": 0.31, "angle_from_the_leaving_atom": 69}, {"atoms": "Si2–F6", "group": "F", "length_ang": 1.648, "bond_order": 0.58, "charge": -0.6, "hydrogen_bonds_accepted": 0, "angle_from_the_leaving_atom": 105}]}, {"point": "saddle 3", "what": "Between the two ends of its descents, H8 moves from O1 to Si5.", "unstable_mode_per_cm": "724i", "that_mode_mostly_changes": ["Si5–H8", "O1–H8"], "free_energy_at_25_C_kJ_per_mol": {"ωB97M-V": 10.2, "PBE0-D3(BJ)": 16.7, "r²SCAN-D4": 2.2, "LC-ωPBE-D3(BJ)": 33.0, "CCSD(T)": 13.8, "ωB97M-V in C-PCM": 5.8}, "energy_without_thermal_terms_by_ωB97M-V_kJ_per_mol": -15.7, "note": "By ωB97M-V, with the thermal terms, it lies under a neighbouring minimum, and so is no barrier from that side.", "centre": "Si2", "centre's_charge": 1.1, "centre's_neighbours": [{"atoms": "Si2–Si5", "group": "SiH₃, which leaves", "length_ang": 4.009, "bond_order": 0, "charge": -0.1}, {"atoms": "Si2–O1", "group": "OH", "length_ang": 1.627, "bond_order": 0.86, "charge": -0.94, "hydrogen_bonds_accepted": 1, "angle_from_the_leaving_atom": 45}, {"atoms": "Si2–Si3", "group": "SiH₃", "length_ang": 2.361, "bond_order": 0.92, "charge": 0.3, "angle_from_the_leaving_atom": 70}, {"atoms": "Si2–Si4", "group": "SiH₃", "length_ang": 2.354, "bond_order": 0.94, "charge": 0.33, "angle_from_the_leaving_atom": 146}, {"atoms": "Si2–F6", "group": "F", "length_ang": 1.651, "bond_order": 0.57, "charge": -0.6, "hydrogen_bonds_accepted": 0, "angle_from_the_leaving_atom": 105}], "other_changing_bonds": [{"atoms": "O1–H8", "length_ang": 1.151, "bond_order": 0.47}, {"atoms": "Si5–H8", "length_ang": 1.937, "bond_order": 0.43}]}, {"point": "the products' complex", "molecules": "Si₃H₆OF⁻ + SiH₄ + H₂O", "free_energy_at_25_C_kJ_per_mol": {"ωB97M-V": -85.0, "PBE0-D3(BJ)": -60.8, "r²SCAN-D4": -81.0, "LC-ωPBE-D3(BJ)": -63.5, "CCSD(T)": -82.9, "ωB97M-V in C-PCM": -80.1}, "energy_without_thermal_terms_by_ωB97M-V_kJ_per_mol": -120.4, "centre": "Si2", "centre's_charge": 1.15, "centre's_neighbours": [{"atoms": "Si2–Si5", "group": "SiH₄, which leaves", "length_ang": 4.103, "bond_order": 0, "charge": 0.57}, {"atoms": "Si2–O1", "group": "O", "length_ang": 1.582, "bond_order": 1.05, "charge": -1.12, "hydrogen_bonds_accepted": 1}, {"atoms": "Si2–Si3", "group": "SiH₃", "length_ang": 2.372, "bond_order": 0.88, "charge": 0.25}, {"atoms": "Si2–Si4", "group": "SiH₃", "length_ang": 2.372, "bond_order": 0.89, "charge": 0.26}, {"atoms": "Si2–F6", "group": "F", "length_ang": 1.667, "bond_order": 0.54, "charge": -0.62, "hydrogen_bonds_accepted": 0}]}], "barrier": {"at_25_C_kJ_per_mol": {"ωB97M-V": 30.4, "PBE0-D3(BJ)": 42.2, "r²SCAN-D4": 39.1, "LC-ωPBE-D3(BJ)": 52.1, "CCSD(T)": 39.6, "ωB97M-V in C-PCM": 25.1}, "range_over_the_methods_kJ_per_mol": 27.0, "that_range_as_percent_of_ωB97M-V's_barrier": 89, "by_ωB97M-V_it_runs": "from the reactants' complex to saddle 2", "its_parts_by_ωB97M-V_kJ_per_mol": {"energy_in_a_vacuum": -18.2, "the_continuum": 42.7, "zero_point_energy": -0.1, "thermal_enthalpy": -2.7, "minus_T_times_entropy": 8.7}, "the_same_rise_by_the_structures'_B3LYP-D4_kJ_per_mol": 60.6}, "rates": [{"celsius": 25, "barrier_by_ωB97M-V_kJ_per_mol": 30.4, "log10_of_the_rate_per_second_with_1_mol_per_L_of_etchant": {"ωB97M-V": 7.5, "PBE0-D3(BJ)": 5.4, "r²SCAN-D4": 5.9, "LC-ωPBE-D3(BJ)": 3.7, "CCSD(T)": 5.9, "ωB97M-V in C-PCM": 8.4}, "log10_of_the_dilute_rate_constant_from_the_separate_reactants_by_ωB97M-V_L_per_mol_s": 9.4}, {"celsius": 80, "barrier_by_ωB97M-V_kJ_per_mol": 31.1, "log10_of_the_rate_per_second_with_1_mol_per_L_of_etchant": {"ωB97M-V": 8.3, "PBE0-D3(BJ)": 6.5, "r²SCAN-D4": 7.0, "LC-ωPBE-D3(BJ)": 5.0, "CCSD(T)": 6.9, "ωB97M-V in C-PCM": 9.0}}], "net_reaction": {"about": "That bond's reaction with the neutral reagent, between separate molecules in the continuum with no explicit water, each at 1 mol/L but for water, which is pure. Against eight measured equilibria, ωB97M-V's net reactions are 28 kJ/mol (109%) too favourable for the four in which HF replaces a borate's OH, and 6 (47%) off on average for the rest. Against the NBS tables (Wagman et al., J. Phys. Chem. Ref. Data 11, Suppl. 2, 1982), ωB97M-V in SMD hydrates a lone HF 14 kJ/mol (43%) too weakly, and a water 4 kJ/mol (16%) too strongly, which by itself makes the side with HF too high.", "smiles": "F + O[Si]([SiH3])([SiH3])[SiH3] >> O[Si](F)([SiH3])[SiH3] + [SiH4]", "free_energy_at_25_C_kJ_per_mol": {"ωB97M-V": -133.3, "PBE0-D3(BJ)": -108.3, "r²SCAN-D4": -126.1, "LC-ωPBE-D3(BJ)": -116.9, "CCSD(T)": -126.3, "ωB97M-V in C-PCM": -134.7}, "energy_without_thermal_terms_by_ωB97M-V_kJ_per_mol": -126.2}, "starts_in_the_search": 9330, "doubts": ["Some of these results are doubtful; see the notes after them."], "series": ["Si–SiH₃, with OH or SiH₃ on the centre, in which what changes is the number of SiH₃ groups on the centre", "Si(OH)–SiH₃, with SiH₃ or GeH₃ on the centre, in which what changes is the number of GeH₃ groups on the centre", "M(OH) with three M′H₃ groups, one of which leaves, in which what changes is the elements M and M′", "Si(SiH₃)(OH)R–SiH₃, in which what changes is the group R on the centre", "Si(SiH₃)₂(OH)–SiH₃ with each etchant"], "structures_ang": {"the separate cluster": ["O 1.769 0.957 -0.796", "Si 0.400 0.199 -0.180", "Si 0.738 -2.098 -0.523", "Si 0.139 0.630 2.121", "Si -1.545 0.896 -1.312", "H 1.812 1.925 -0.749", "H 1.955 -2.570 0.191", "H -0.440 -2.839 0.001", "H 0.890 -2.403 -1.970", "H 1.317 0.153 2.893", "H -0.026 2.088 2.373", "H -1.073 -0.075 2.619", "H -1.761 2.358 -1.143", "H -2.724 0.178 -0.758", "H -1.449 0.602 -2.767"], "the reactants' complex": ["O -0.763 1.469 0.921", "Si 0.293 0.684 -0.078", "Si -0.768 -0.273 -1.953", "Si 1.863 2.247 -0.861", "Si 1.481 -1.033 1.017", "F -2.679 0.201 1.789", "O -2.570 -2.346 1.423", "H -1.571 0.936 1.290", "H -1.738 -1.331 -1.560", "H -1.506 0.754 -2.740", "H 0.253 -0.892 -2.843", "H 2.835 1.568 -1.761", "H 1.206 3.342 -1.626", "H 2.622 2.863 0.262", "H 0.572 -2.111 1.499", "H 2.460 -1.647 0.080", "H 2.230 -0.513 2.195", "H -1.628 -2.565 1.383", "H -2.594 -1.354 1.564"], "saddle 1": ["O 2.139 0.782 0.645", "Si 0.761 -0.021 0.076", "Si 1.915 -2.017 -0.563", "Si -0.778 -0.883 1.628", "Si -0.176 0.623 -1.980", "F -0.157 1.792 0.676", "O -2.657 2.544 0.693", "H 1.897 1.663 0.972", "H 0.953 -3.009 -1.141", "H 2.600 -2.735 0.558", "H 2.967 -1.828 -1.611", "H -2.182 -0.488 1.324", "H -0.462 -0.378 2.995", "H -0.764 -2.374 1.712", "H 0.058 -0.367 -3.074", "H -1.650 0.824 -1.900", "H 0.424 1.910 -2.438", "H -1.712 2.235 0.677", "H -3.175 1.727 0.749"], "intermediate 1": ["O 0.914 0.808 -2.431", "Si 0.471 0.184 -0.885", "Si -1.543 -0.974 -1.169", "Si 2.289 -1.190 -0.385", "Si 0.247 2.019 0.551", "F 0.007 -0.744 1.193", "O -1.887 -0.453 2.912", "H 0.283 1.420 -2.839", "H -2.618 -0.448 -0.284", "H -1.396 -2.428 -0.884", "H -2.069 -0.874 -2.567", "H 2.978 -0.761 0.862", "H 3.327 -1.181 -1.461", "H 1.878 -2.610 -0.215", "H 1.245 1.988 1.657", "H -1.105 2.079 1.171", "H 0.443 3.325 -0.152", "H -2.307 0.392 2.694", "H -1.158 -0.552 2.231"], "saddle 2": ["O 1.583 1.084 -0.993", "Si 0.732 1.147 0.429", "Si 1.469 -0.337 2.094", "Si -1.547 1.639 0.226", "Si -0.787 -1.670 -0.156", "F 1.382 2.577 1.019", "O 0.190 -0.091 -3.042", "H 1.173 0.642 -1.772", "H 1.889 -1.667 1.581", "H 0.406 -0.537 3.114", "H 2.647 0.247 2.805", "H -2.014 1.495 -1.178", "H -1.853 3.052 0.626", "H -2.366 0.765 1.106", "H -2.106 -2.053 -0.818", "H 0.014 -2.914 -0.511", "H -1.154 -2.034 1.269", "H -0.307 -0.521 -2.312", "H 0.649 -0.823 -3.486"], "intermediate 2": ["O -0.678 -0.436 -0.713", "Si 0.786 0.299 -0.733", "Si 0.509 2.507 -1.494", "Si 1.921 0.079 1.323", "Si -0.788 -2.685 1.517", "F 1.729 -0.458 -1.852", "O -3.002 0.966 -1.252", "H -0.781 -1.209 0.008", "H -0.284 3.276 -0.499", "H -0.198 2.532 -2.801", "H 1.833 3.166 -1.654", "H 1.052 0.550 2.432", "H 2.345 -1.320 1.586", "H 3.140 0.935 1.293", "H 0.185 -3.848 1.381", "H -2.050 -3.487 1.806", "H -0.450 -2.286 2.946", "H -3.078 0.981 -2.217", "H -2.190 0.437 -1.077"], "saddle 3": ["O 0.519 0.478 0.769", "Si 0.120 -1.039 0.337", "Si -1.824 -1.096 -1.003", "Si 1.984 -2.110 -0.620", "Si -1.888 2.409 0.728", "F -0.256 -1.903 1.693", "O 2.988 1.513 0.214", "H -0.350 1.232 0.768", "H -2.042 -2.481 -1.505", "H -1.654 -0.203 -2.179", "H -3.041 -0.682 -0.256", "H 3.150 -2.076 0.303", "H 2.356 -1.420 -1.884", "H 1.674 -3.531 -0.936", "H -3.066 2.019 1.599", "H -2.603 2.610 -0.594", "H -1.717 3.855 1.154", "H 3.550 1.276 0.966", "H 2.099 1.149 0.445"], "the products' complex": ["O 0.988 -1.239 0.702", "Si 1.290 -0.483 -0.654", "Si 1.564 1.859 -0.394", "Si -0.227 -0.950 -2.417", "Si -2.414 -0.544 1.110", "F 2.752 -0.957 -1.299", "O 1.170 0.137 2.934", "H 1.083 -0.386 2.077", "H 2.755 2.189 0.442", "H 1.745 2.546 -1.706", "H 0.376 2.475 0.260", "H -1.472 -0.144 -2.282", "H -0.628 -2.386 -2.452", "H 0.361 -0.619 -3.747", "H -2.231 -1.671 0.166", "H -1.887 -0.910 2.446", "H -1.724 0.664 0.604", "H -3.867 -0.254 1.231", "H 0.365 0.672 2.980"]}, "notes_on_the_results": {"doubts": ["The structures' own method gives a barrier 30 kJ/mol higher, so ωB97M-V's own saddle may lie elsewhere."]}, "run_times": ["search by a learned potential (OrbMol-v2) plus a model of solvation, 3 runs (12 to 19 atoms): 21 to 844 s each on 16 vCPUs (AMD EPYC, Intel Xeon).", "convergence of saddles, with the descents to their ends, by B3LYP-D4 in C-PCM water, in PySCF, 4 runs (19 atoms): 361 to 660 s each on 8 vCPUs (AMD EPYC, Intel Xeon).", "relaxation of the lowest candidates by B3LYP-D4 in C-PCM water, in PySCF, 4 runs (19 atoms): 178 to 258 s each on 8 vCPUs (AMD EPYC, Intel Xeon).", "vibrations by B3LYP-D4 in C-PCM water, in PySCF, 9 runs (15 to 19 atoms): 125 to 338 s each on 16 vCPUs (AMD EPYC, Intel Xeon).", "def2-TZVPD single points in PySCF, in four functionals in SMD water, and in ωB97M-V also in C-PCM and a vacuum, 13 runs (2 to 19 atoms): 11 to 542 s each on 4 vCPUs (AMD EPYC, Intel Xeon).", "relaxation of the lowest candidates by B3LYP-D4 in C-PCM water, in PySCF, 5 runs (2 to 15 atoms): 12 to 141 s each on 4 vCPUs (AMD EPYC).", "search by a learned potential (OrbMol-v2) plus a model of solvation, 3 runs (2 to 5 atoms): 11 to 16 s each on 4 vCPUs (AMD EPYC).", "vibrations by B3LYP-D4 in C-PCM water, in PySCF, 4 runs (2 to 12 atoms): 7 to 212 s each on 4 vCPUs (AMD EPYC)."]}